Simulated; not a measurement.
{"formula": "WNi4Cu", "space_group": "C2/m", "property": "plasma frequency and Fermi velocity", "method": {"name": "r²SCAN", "program": "The DFT code and BoltzTraP2 26.3.1", "known_error": "In our tests on 28 metals, its plasma frequencies missed the measured ones by 13% in the median and were mostly too high, most of all in the magnets Fe and FeSn, at 1.7 and 2.6 times the measured."}, "notes": ["BoltzTraP2 interpolated the bands from 6568 irreducible k-points. The sums over the Fermi surface are at 300 K, without spin–orbit coupling. The plasma frequency is Drude's, unscreened. All electrons are taken to have one mean free path λ, which isn't calculated. Correlations that make electrons heavier are left out.", "These are the figures of the magnetic order that is given, and can change much with that order."], "caution": "The crystal's structure or ground state is in some doubt; see the notes after the results.", "structure": {"cell": {"a": 4.361, "b": 7.57, "c": 4.362, "beta": 107.89}, "sites": [["W", "2a", 0, 0, 0], ["Ni", "4g", 0, 0.3341, 0], ["Ni", "4h", 0, 0.1668, 0.5], ["Cu", "2d", 0, 0.5, 0.5]], "relaxed_in": "r²SCAN", "starting_structure": "a calculated one from the Alexandria database"}, "values": {"plasma_frequency_eV": 3.48, "rms_fermi_velocity_1e5_m_per_s": 2.52, "resistivity_times_mean_free_path_1e-16_ohm_m2": 11.6, "lowest_plasma_frequency_eV": 3.18, "highest_plasma_frequency_eV": 3.65, "resistivity_times_mean_free_path_along_best_axis_1e-16_ohm_m2": 10.4, "resistivity_times_mean_free_path_along_worst_axis_1e-16_ohm_m2": 13.7, "spin_polarisation_of_current_percent": -1}, "ground_state": {"method": "r²SCAN", "program": "dft", "energy_above_hull_meV_per_atom": 91, "magnetic_order": "ferromagnetic", "kind_of_order_is_decided_in_this_method": false}, "notes_on_the_results": {"notes": ["The plasma frequency is 3.65 eV along a, 3.60 along b and 3.18 normal to the ab plane, with a root mean square of 3.48.", "The resistivity times λ is 10.4 × 10⁻¹⁶ Ω m² at 5° from a, 11.1 along b and 13.7 at 5° from the normal to the ab plane, with a harmonic mean of 11.6.", "The mean plasma frequency is 2.45 eV for the majority spin and 2.48 eV for the minority spin, which add in squares. In these sums the two spins have 0.37 and 0.46 states per eV and atom, with root-mean-square velocities of 2.66 and 2.41 × 10⁵ m/s. With one relaxation time, the current's spin polarisation is 1%, in favour of the minority spin.", "The remaining notes are on the crystal's structure and ground state.", "The magnetic order is undecided, since the lowest states are too close to rank with confidence. DFT often gives a metal weak moments that the real one lacks, so this one's may not be real."]}, "run_times": {"this_property": ["r²SCAN single point with band energies, 20 runs (6 atoms, 1,440 k-points, spin-polarised): from 13 s (bands at 320 k-points) to 54 s (bands at 657 k-points) on 16 vCPUs, summing to 10 min.", "BoltzTraP2, band interpolation and Boltzmann transport, 3 runs (6 atoms): from 7 s (12 bands, 286 irreducible k-points) to 26 s (12 bands, 2,114 irreducible k-points) on 4 vCPUs (Intel Xeon), summing to 42 s.", "BoltzTraP2, band interpolation and Boltzmann transport (6 atoms, 12 bands, 6,568 irreducible k-points): 93 s on 32 vCPUs (AMD EPYC).", "Together these used 3.6 vCPU-hours."]}}